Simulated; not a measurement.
{"formula": "Rb3CeDy3Se8", "space_group": "R-3m", "property": "effective masses", "method": {"name": "r²SCAN+rVV10 without spin–orbit coupling or phonons, as the bare bands' conductivity masses, averaged over each edge's carriers at 300 K", "program": "Our DFT code and BoltzTraP2 26.3.1"}, "notes": ["A carrier's mass is the harmonic mean over directions.", "The distance to the next band is the least at one k-point, among the states within 0.1 eV of the edge.", "A density-of-states mass gives the effective density of states at 300 K, and can lie under the conductivity mass where a band isn't parabolic.", "Real 4f levels, which are left out, can lie within the gap, and then take the place of a band edge.", "Spin–orbit coupling splits a degenerate valence top, and can make the holes' density-of-states mass lighter.", "Values are capped at 50 mₑ. A heavier mass is only rough, and the interpolation's noise can make it far too light.", "Coordinates of k are in the reciprocal axes of the conventional cell.", "The remaining notes are on the crystal's structure and ground state.", "Dy is calculated as trivalent, with its 4f electrons held in the core, so their moment and levels are left out. Its PAW file is pslibrary's, regenerated with an added f projector that was set by agreement with VASP.", "r²SCAN leaves the 4f electron of trivalent Ce at the Fermi level, which can make an insulator a metal. A partly filled 4f shell has several states in r²SCAN, and a calculation can end in one that is up to 0.1 eV per atom above the lowest."], "caution": "Some of these results are doubtful; see the notes after them.", "structure": {"cell": {"a": 8.325, "c": 23.976}, "sites": [["Rb", "9d", 0.5, 0, 0.5], ["Ce", "3a", 0, 0, 0], ["Dy", "9e", 0.5, 0, 0], ["Se", "6c", 0, 0, 0.268], ["Se", "18h", 0.1668, 0.8332, 0.0649]], "relaxed_in": "r²SCAN+rVV10", "starting_structure": "a calculated one from the Alexandria database"}, "values": {"electron_mass_mₑ": "over 50", "electron_masses_by_direction_mₑ": {"in the ab plane": "over 50", "along c": "over 50"}, "electron_density_of_states_mass_mₑ": 29, "effective_density_of_conduction_states_at_300_K_per_cm3": 3.9e+21, "conduction_bottom_at": "zone-boundary point k = (0, 0, 1.5)", "distance_to_the_next_conduction_band_eV": 0.17, "hole_mass_mₑ": 1.1, "hole_masses_by_direction_mₑ": {"in the ab plane": 0.73, "along c": 9.9}, "hole_density_of_states_mass_mₑ": 2.3, "effective_density_of_valence_states_at_300_K_per_cm3": 8.7e+19, "valence_top_at": "Γ", "distance_to_the_next_valence_band_eV": 0.0}, "ground_state": {"method": "r²SCAN+rVV10", "program": "our DFT code", "energy_above_hull_meV_per_atom": 25, "magnetic_order_without_the_4f_moments_of_Dy": "none"}, "notes_on_the_results": {"notes": ["The conduction band comes within 0.02 eV of its bottom at Γ too.", "Electrons, whose edge lies at the zone-boundary point k = (0, 0, 1.5): 2100 mₑ in the ab plane and 18000 along c, with a harmonic mean of 3000. Their band comes within 0.02 eV of that edge at Γ, where the gap counts as direct. Their density-of-states mass, with all bands and valleys, is 28.7 mₑ. At the edge's own wavevector, the next band lies 0.21 eV higher. Among the states within 0.1 eV of the edge, that vertical distance falls to about 0.17 eV.", "Two bands meet at the valence top, to within 5 meV.", "HSE06 puts a band edge in another valley, so the masses may differ from these.", "The gap of these bands, 1.07 eV, is well under HSE06's, 1.95, so their edges may be other states than the real ones, or have other shapes.", "The conduction band may be cerium's 4f, which r²SCAN misplaces.", "The remaining notes are on the crystal's structure and ground state.", "At its size, the gap in r²SCAN+rVV10 is typically 20 to 40% too narrow, by our tests, and can be under half the real one.", "Its Ce comes out tetravalent, with no moment, which is doubtful in a compound without N, O, F or Cl: in our tests Ce was trivalent in all 30 such compounds that had a gap and a measured structure, though most of their formulas ask for that. So the real crystal, if it exists, may have moments on Ce, and then a narrower gap or none, whatever the method's usual error."], "on_the_method": {"known_error": "We have no test on bands as narrow as its electrons', whose masses depend strongly on the functional, and whose real carriers often hop as small polarons."}}, "run_times": {"this_property": ["Our DFT code, r²SCAN+rVV10 single point with band energies, 6 runs (15 atoms, 25 k-points): from 15 s (bands at 19 k-points) to 76 s (bands at 320 k-points) on 16 vCPUs (Intel Xeon), summing to 3.7 min.", "Our DFT code, r²SCAN+rVV10 single point with band energies (15 atoms, 25 k-points, bands at 1 k-point): 23 s on 4 vCPUs (Intel Xeon).", "BoltzTraP2, band interpolation and Boltzmann transport (15 atoms, 12 bands, 316 irreducible k-points): 11 s on 4 vCPUs (Intel Xeon).", "Together these used 61 vCPU-minutes."]}}